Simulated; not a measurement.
{"reaction": "MgH2 + H2O → MgH(OH) + H2", "what": "Exchange of H in magnesium dihydride with H2O, in the gas", "ligands": {"OH": "hydroxo"}, "about": "Each species is calculated as one uncharged molecule in vacuum, in its lowest form found, whatever its form in a real solid, liquid or vapour. Molecules are chosen to fill series, and some have never been made.", "series": ["Exchange of H in MH2 with H2O, in the gas", "Exchange of X in MgX2 with H2O, in the gas"], "method": {"program": "The DFT code, in Gaussian basis sets, with all electrons and scalar relativity (X2C).", "structures": "Shapes, conformers and spins were searched with the learned potential OrbMol-v2. The lowest few of each spin were then relaxed in PBE0-D3(BJ), which also gave the harmonic vibrations. That used x2c-TZVPPall on C and H, and the energies' basis on other atoms.", "energies": "Single points on those structures, each with a search for lower electronic states, in x2c-TZVPPall (quadruple zeta from K on) with added diffuse functions, and with no counterpoise correction. Open shells are unrestricted, and so is a singlet where that lowers it. Each species has the spin that is lowest in ωB97M-V, which is the main method. ωB97M(2) is a double hybrid.", "CCSD(T)": "On restricted Hartree–Fock orbitals, in x2c-TZVPPall, plus MP2's change on going to x2c-QZVPPall with added diffuse functions. Hf to Hg instead have cc-pwCVTZ-PP and cc-pwCVQZ-PP, with core potentials. The valence is correlated, with any shells just under it, and the rest is frozen. It isn't extrapolated to a complete basis.", "thermal_terms": "An ideal gas at 1 bar, of rigid rotors with PBE0-D3(BJ)'s unscaled harmonic vibrations. The entropy of modes under about 100 cm⁻¹ is damped by Grimme's formula. Only one conformer counts, so entropies and free energies of floppy molecules are rough. All the methods share these terms, and the spin–orbit shift.", "charges_and_bond_orders": "Intrinsic charges and spin populations come from the DFT code's own form of intrinsic atomic orbitals, and bond orders are Wiberg–Mayer indices in similar orbitals.", "spin_orbit_coupling": "Only degenerate radicals' first-order lowering is counted, from their PBE0 orbitals, or for a free atom from the DFT code's built-in PBE atom."}, "check_against_measurements": "This reaction counts as unchecked, as the check had too few cases like it. On 30 measured exchange enthalpies (nearly all the mean, per ligand, of replacing all of a centre's halides, methyls or hydrides with HF or water), ωB97M-V is off by a mean of 5 kJ/mol (11%), and passes the marks that were set beforehand.", "check_of_the_search": "Of 139 random reactions that were searched again, with 2.5 times the effort and other random starts, 0 of 263 species and 2 of 32 saddles came out over 4 kJ/mol lower. The largest fall in a barrier was 41 kJ/mol (13%). The reaction enthalpies moved by a mean of 0.1 kJ/mol (0.04%). That leaves out 1 whose repeat hadn't ended.", "products_less_reactants": {"enthalpy_at_298_K_kJ_per_mol": {"ωB97M-V": -104.8, "PBE0-D3(BJ)": -98.5, "r²SCAN-D4": -112.7, "ωB97M(2)": -105.1, "CCSD(T)": -111.1}, "agreement": "The 5 values agree on its sign. They span 14 kJ/mol, or 14% of ωB97M-V's.", "its_parts_kJ_per_mol": {"ωB97M-V electronic energy": -97.4, "spin–orbit shift": 0.0, "PBE0-D3(BJ) zero-point energy": -11.3, "heating to 298 K": 3.9}, "PBE0-D3(BJ)_entropy_at_298_K_J_per_mol_K": 4, "ωB97M-V_Gibbs_energy_at_1_bar_kJ_per_mol": {"298 K": -106, "500 K": -106, "700 K": -106}, "D3(BJ)_dispersion's_part_of_PBE0's_value_kJ_per_mol": -0.7}, "barrier": {"path": "One step, in the reactant's spin, in which one molecule of the co-reactant binds to the centre, and passes a hydrogen to the leaving ligand's donor atom. No other mechanism was searched, and one may be faster. Any complex of the two reactants isn't calculated here. Where a Lewis acid meets a base such as NH3 or H2O, the barrier from their complex can be higher by 100 kJ/mol or more.", "search": "It's the lowest found in 16 tries with the learned potential OrbMol-v2, refined in PBE0-D3(BJ). It was followed downhill to both sides in PBE0-D3(BJ) too.", "check_against_measurements": "This kind of step is unchecked, as the check had no such case. A check on 9 measured activation energies (of β-hydride elimination from alkyls of B, Al and Ga, and of the decay of SiH4, Si2H6 and GeH4) missed its marks, as only 5 gave a saddle in PBE0. With ωB97M-V added for such saddles, 9 of the same cases give one, and ωB97M-V is off by a mean of 10 kJ/mol (6.3%), and most on Si2H6, whose saddle lies under its products. Its changes between like molecules are 83% off, and too few are clear for a verdict.", "notes": ["The saddle lies below the separate reactants, which first bind to each other."], "from_the_separate_reactants_to_the_saddle_without_tunnelling": {"enthalpy_at_298_K_kJ_per_mol": {"ωB97M-V": -36.5, "PBE0-D3(BJ)": -45.9, "r²SCAN-D4": -58.5, "ωB97M(2)": -34.6, "CCSD(T)": -37.5}, "agreement": "The 5 values agree on its sign. They span 24 kJ/mol, or 66% of ωB97M-V's.", "its_parts_kJ_per_mol": {"ωB97M-V electronic energy": -29.5, "spin–orbit shift": 0.0, "PBE0-D3(BJ) zero-point energy": -1.2, "heating to 298 K": -5.8}, "PBE0-D3(BJ)_entropy_at_298_K_J_per_mol_K": -110, "ωB97M-V_Gibbs_energy_at_1_bar_kJ_per_mol": {"298 K": -4, "500 K": 19, "700 K": 42}, "D3(BJ)_dispersion's_part_of_PBE0's_value_kJ_per_mol": -3.1}, "saddle_in_PBE0-D3(BJ)": {"imaginary_wavenumber_cm⁻¹": 1075, "breaking": [{"bond": "O–H", "length_Å": 1.199, "order": 0.42}, {"bond": "Mg–H", "length_Å": 1.905, "order": 0.13}], "forming": [{"bond": "H–H", "length_Å": 1.074, "order": 0.48}, {"bond": "Mg–O", "length_Å": 1.94, "order": 0.16}], "moving_hydrogen's_intrinsic_charge_e": 0.22, "centre's_intrinsic_charge_e": 1.4, "atoms_Å": "Mg 0.000 0.000 0.000; H -1.282 -0.398 1.040; H 1.566 -0.696 -0.832; O 0.860 1.357 -1.087; H 1.497 0.341 -1.104; H 1.317 2.195 -1.132"}}, "rates": {"method": "Transition-state theory for this one path, with no tunnelling or recrossing, for a free precursor molecule in 100 Pa of the co-reactant. It's capped where the step or its reverse would outrun the collisions of hard spheres 5 Å across. Where the two bind by over about 90 kJ/mol, most of the precursor can be held as their complex, and reacts more slowly than this. It's the forward rate alone, in the high-pressure limit, so a small molecule at a reactor's pressure can be far slower, and a surface far faster. The rates aren't checked against measurements, and an error of 10 kJ/mol changes one 8-fold at 300 °C. The methods share their entropies, whose error can be tenfold too, and isn't in the spread.", "200 °C": "In every method it's at the cap that the reactants' meeting sets, 10^7.1 per s, so the energies don't limit it.", "300 °C": "In every method it's at the cap that the reactants' meeting sets, 10^7.0 per s, so the energies don't limit it.", "400 °C": "In every method it's at the cap that the reactants' meeting sets, 10^7.0 per s, so the energies don't limit it."}, "species": [{"species": "MgH2", "name": "magnesium dihydride", "formula": "H2Mg", "spin": "singlet", "starts_relaxed": {"by the learned potential": 8, "by DFT, until clearly higher": 3}, "in_PBE0-D3(BJ)": {"bonds_to_the_centre": [{"ligand": "H", "count": 2, "distances_Å": {"Mg–H": 1.705}, "bond_order": 0.5, "relaxed_force_constant_N_per_m": 149, "ligand's_intrinsic_charge_e": -0.61}], "angles_degrees": {"H–Mg–H": [180]}, "centre's_charge_e": {"intrinsic": 1.23, "Bader": 1.53}, "dipole_moment_D": 0.0, "highest_filled_level_eV": -7.2, "orbital_gap_eV": 6.53, "zero_point_energy_kJ_per_mol": 24.7, "entropy_at_298_K_J_per_mol_K": 195, "strongest_harmonic_infrared_bands_[cm⁻¹,km/mol]": [[448, 922], [1628, 436]], "atoms_Å": "Mg 0.000 0.000 0.000; H -1.460 0.300 0.828; H 1.460 -0.301 -0.828"}}, {"species": "H2O", "name": "water", "formula": "H2O", "smiles": "O", "spin": "singlet"}, {"species": "MgH(OH)", "name": "hydrido(hydroxo)magnesium", "formula": "H2MgO", "spin": "singlet", "starts_relaxed": {"by the learned potential": 24, "by DFT, until clearly higher": 3}, "in_PBE0-D3(BJ)": {"bonds_to_the_centre": [{"ligand": "H", "count": 1, "distances_Å": {"Mg–H": 1.69}, "bond_order": 0.64, "relaxed_force_constant_N_per_m": 157, "ligand's_intrinsic_charge_e": -0.58}, {"ligand": "OH", "count": 1, "distances_Å": {"Mg–O": 1.762}, "bond_order": 0.28, "relaxed_force_constant_N_per_m": 357, "ligand's_intrinsic_charge_e": -0.9}], "angles_degrees": {"H–Mg–O": [180]}, "centre's_charge_e": {"intrinsic": 1.48, "Bader": 1.64}, "dipole_moment_D": 0.48, "highest_filled_level_eV": -7.95, "orbital_gap_eV": 7.22, "zero_point_energy_kJ_per_mol": 43.8, "entropy_at_298_K_J_per_mol_K": 256, "strongest_harmonic_infrared_bands_[cm⁻¹,km/mol]": [[337, 452], [774, 90], [1658, 158], [4101, 84]], "atoms_Å": "Mg 0.000 0.000 0.000; H -0.508 0.449 -1.548; O 0.525 -0.466 1.616; H 0.820 -0.715 2.479"}}, {"species": "H2", "name": "hydrogen", "formula": "H2", "smiles": "[H][H]", "spin": "singlet"}], "run_times": ["search over shapes, conformers and spins, with the learned potential OrbMol-v2, 4 runs (2 to 4 atoms): 10 to 23 s each on 4 vCPUs (AMD EPYC).", "PBE0-D3(BJ) relaxations and vibrations, in the DFT code, 4 runs (2 to 4 atoms): 3 to 38 s each on 4 vCPUs (AMD EPYC).", "single points in four functionals, with PBE0's charges and bond orders, in the DFT code, 5 runs (2 to 6 atoms): 10 to 33 s each on 4 vCPUs (AMD EPYC).", "CCSD(T) in a triple-zeta basis, and MP2 in a quadruple-zeta one, in the DFT code, 5 runs (2 to 6 atoms): 3 to 13 s each on 4 vCPUs (AMD EPYC).", "search for the saddle point, with the learned potential OrbMol-v2 (6 atoms): 61 s on 4 vCPUs (AMD EPYC).", "PBE0-D3(BJ) saddle search and vibrations, in the DFT code (6 atoms): 53 s on 4 vCPUs (AMD EPYC)."]}